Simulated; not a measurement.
{"formula": "Mg3In2Sn4", "space_group": "C2/m", "property": "plasma frequency and Fermi velocity", "method": {"name": "r²SCAN", "program": "The DFT code and BoltzTraP2 26.3.1", "known_error": "In our tests on 28 metals, its plasma frequencies missed the measured ones by 13% in the median and were mostly too high, most of all in the magnets Fe and FeSn, at 1.7 and 2.6 times the measured."}, "notes": ["BoltzTraP2 interpolated the bands from 6298 irreducible k-points. The sums over the Fermi surface are at 300 K, without spin–orbit coupling. The plasma frequency is Drude's, unscreened. All electrons are taken to have one mean free path λ, which isn't calculated. Correlations that make electrons heavier are left out.", "The remaining notes are on the crystal's structure and ground state.", "r²SCAN puts grey tin, the reference for Sn, about 0.1 eV per atom too far below white tin, the metal (against the real difference in Mehl et al., arXiv:2010.07168). So a metal's formation energy can be about 0.1 eV too high for each Sn atom, as our fit to measured intermetallics also finds, with a wide scatter. That changes its energy above the hull only where elemental Sn is a competing phase."], "values": {"plasma_frequency_eV": 6.5, "rms_fermi_velocity_1e5_m_per_s": 9.72, "resistivity_times_mean_free_path_1e-16_ohm_m2": 11.9, "lowest_plasma_frequency_eV": 6.34, "highest_plasma_frequency_eV": 6.69, "resistivity_times_mean_free_path_along_best_axis_1e-16_ohm_m2": 11.3, "resistivity_times_mean_free_path_along_worst_axis_1e-16_ohm_m2": 12.4}, "structure": {"cell": {"a": 10.338, "b": 4.46, "c": 10.097, "beta": 107.65}, "sites": [["Mg", "2a", 0, 0, 0], ["Mg", "4i", 0.3371, 0, 0.4349], ["In", "4i", 0.3295, 0, 0.7718], ["Sn", "4i", 0.0205, 0, 0.3508], ["Sn", "4i", 0.3351, 0, 0.1069]], "relaxed_in": "r²SCAN", "starting_structure": "a calculated one from the Alexandria database"}, "ground_state": {"method": "r²SCAN", "program": "dft", "energy_above_hull_meV_per_atom": 132, "magnetic_order": "none"}, "notes_on_the_results": {"notes": ["The plasma frequency is 6.69 eV along a, 6.46 along b and 6.34 normal to the ab plane, with a root mean square of 6.50. On their own k-mesh, these sums have 0.42 states per eV and atom at the Fermi level.", "The resistivity times λ is 11.3 × 10⁻¹⁶ Ω m² at 4° from a, 12.1 along b and 12.4 at 4° from the normal to the ab plane, with a harmonic mean of 11.9."]}, "run_times": {"this_property": ["r²SCAN single point with band energies, 11 runs (9 atoms, 200 k-points): from 11 s (bands at 112 k-points) to 58 s (bands at 2,099 k-points) on 16 vCPUs (AMD EPYC), summing to 4.9 min.", "BoltzTraP2, band interpolation and Boltzmann transport, 4 runs (9 atoms, 6 bands): from 10 s (112 irreducible k-points) to 28 s (2,101 irreducible k-points) on 4 vCPUs (Intel Xeon), summing to 75 s.", "BoltzTraP2, band interpolation and Boltzmann transport (9 atoms, 6 bands, 6,298 irreducible k-points): 2.0 min on 32 vCPUs (AMD EPYC).", "Together these used 2.5 vCPU-hours."]}}